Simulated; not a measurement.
{"step": "CH2C(O)CHC(O)O* → CH2C(O)CHCO* + O*", "face": "Rh(100)", "about": "Part of a network of reactions for the thermal atomic layer deposition of Rh on itself. The slab was cut from the crystal at rev-vdW-DF2's lattice (a = 3.811 Å), and is 7.6 Å thick, with its lowest 60% of atoms held. In rev-vdW-DF2 its surface energy is 14% above that of the lowest face that was tried, (111). In rev-vdW-DF2's tests of this slab with Cl, CO and an adatom, a finer k-mesh than the energies' moved an energy of adsorption by up to 0.01 eV (0.6%), a wider cell (where the site was the same) by 0.007 eV (0.4%), and more held layers by 0.02 eV (1.1%), where the percentages are of those energies' mean size.", "method": "Plane-wave PAW DFT in our DFT code. rev-vdW-DF2 made the structures and vibrations, from starts that learned potentials proposed, and r²SCAN+rVV10, optB88-vdW and RPBE are single points on those structures. optB88-vdW is close kin to rev-vdW-DF2, so their agreement shows little, and RPBE has no dispersion, so it binds large fragments too weakly. A star marks what is adsorbed. Each fragment is alone in its cell on a clean face, where a film that grows is crowded and rough. Energies are electronic, with no zero-point energy unless they say so. The slab is Rh80, with its lowest 48 atoms held, in a cell of 1.16 nm² by 25 Å, with a dipole correction. Its k-mesh is 2×2 shifted for structures and 3×3 for energies, which are extrapolated from a Gaussian smearing of 0.2 eV. Each energy had a search for lower electronic states. rev-vdW-DF2's also tested for a magnet, and the other methods have spin only where it found one. Wavenumbers are with the slab held still, so by the reduced mass the stretch of a bond to one of its atoms is too low, by up to about half where that atom is much the lighter. Reactants and products are each at their lowest found, and apart, from runs that aren't among those timed here. Atoms count as bonded within 1.22 times the sum of their covalent radii plus 0.1 Å, and hollows of different stacking aren't told apart.", "search": "The learned potential PET-MAD began 18 scans and 40 guesses with the bonds half made, and refined the lowest, which it also tried at 24 other places. Another learned potential climbed from 32 copies of the lowest tops. DFT tried 2 of the lowest paths, and a lower one may exist. Moves between sites and conformers are taken to be faster than the step. One calculator jumped between all these structures, which is the likely cause of any warning on its trajectory's energy.", "known_errors": ["Against 15 barriers of small molecules on Ru, Rh, Ir and NiAl, derived from measurements (three are those of functionals that match molecular beams, one of them RPBE), the mean absolute error was 0.41 eV (46% of the mean size) in rev-vdW-DF2, 0.50 (55%) in r²SCAN+rVV10, 0.35 (39%) in optB88-vdW and 0.16 (18%) in RPBE. On average rev-vdW-DF2 put the 7 from the gas 0.56 eV (77%) too low, the 5 splittings on the surface 0.29 eV (31%) too low and the 3 recombinations 0.28 eV (22%) too high. In rev-vdW-DF2, 29 differences between them of over 0.2 eV (0.87 on average) were 58% off, and 86% had the right sign. So rev-vdW-DF2 missed our pass mark (0.2 eV and 25%, with differences under 50% off and 85% right in sign). RPBE met it. Trends between faces are barely tested. No measured case had a halogen, a precursor or a large ligand, or was on Mo or a silicide.", "A random 162 steps were searched again on PET-MAD alone, about three times as hard and from another seed. In rev-vdW-DF2 its top was over 0.1 eV lower (about 14% of a typical barrier) in 24, and that much higher in 11. Only 10 of the lower ones were converged saddles that lead to the products, and those were at most 0.5 eV lower.", "As a test of the program alone, VASP made r²SCAN+rVV10 single points on the same structures for 1099 steps of smaller fragments without spin. Its barriers differed from our DFT code's by a mean 0.004 eV (0.6% of their mean size), and by at most 0.03."], "outcome": "The top is a saddle that was converged on DFT's forces, with a negative curvature along its mode. DFT relaxations from its two sides gave the structures before and after it. Those could stop at 0.05 eV/Å, so either may be a shelf and no true minimum.", "top_above_the_reactants_eV": {"rev-vdW-DF2": 1.19, "r²SCAN+rVV10": 1.35, "optB88-vdW": 1.19, "RPBE": 1.16, "range": "0.19 eV, 16% of their mean size (0.16 eV without RPBE)"}, "reaction_energy_eV": {"rev-vdW-DF2": -0.13, "r²SCAN+rVV10": -0.18, "optB88-vdW": -0.08, "RPBE": 0.0, "range": "0.18 eV, of values near zero (0.10 eV without RPBE)", "signs": "too near zero to tell"}, "rates": {"about": "By transition-state theory, at kT/h over the highest in free energy of the top and the two sides, with no tunnelling, diffusion or count of equivalent paths. Where two fragments meet, a constant is per site, and is to be multiplied by both coverages. The adsorbate's atoms vibrate harmonically on a rigid slab, with imaginary modes and those under 50 cm⁻¹ raised to that, which understates the entropy of what is loosely bound.", "°C": [200, 300, 400], "forward": {"rev-vdW-DF2_zero_point_change_to_the_top_eV": -0.07, "rev-vdW-DF2_prefactor_over_the_top_at_300_°C_per_s": "1.0e+13", "log10_rate_constant_per_s": {"rev-vdW-DF2": [0.9, 3.1, 4.6], "r²SCAN+rVV10": [-0.7, 1.7, 3.5], "optB88-vdW": [1.0, 3.1, 4.6], "RPBE": [1.3, 3.4, 4.9], "range": [2.0, 1.7, 1.4], "range_without_RPBE": [1.7, 1.4, 1.1]}}, "backward": {"rev-vdW-DF2_zero_point_change_to_the_top_eV": 0.0, "rev-vdW-DF2_prefactor_over_the_top_at_300_°C_per_s": "5.5e+12", "log10_rate_constant_per_s": {"rev-vdW-DF2": [-1.5, 1.0, 2.8], "r²SCAN+rVV10": [-3.6, -0.7, 1.3], "optB88-vdW": [-0.9, 1.5, 3.2], "RPBE": [0.3, 2.5, 4.0], "range": [3.9, 3.2, 2.7], "range_without_RPBE": [2.7, 2.2, 1.9]}}}, "in_rev-vdW-DF2": {"apart": {"CH2C(O)CHC(O)O*": "C to 1 Rh (×2); O to 2 Rh (×2); O to 1 Rh", "CH2C(O)CHCO*": "C to 1 Rh (×3); O to 2 Rh (×2); C to 2 Rh", "O*": "O to 4 Rh"}, "along_the_path": {"before": {"eV_against_the_top_on_the_structures_mesh": -1.16, "parting_C8–O9_Å": 1.33, "bonded": "C to 1 Rh (×2); O to 2 Rh (×2); O to 1 Rh"}, "top": {"eV_against_the_top_on_the_structures_mesh": 0.0, "parting_C8–O9_Å": 2.13, "bonded": "C to 1 Rh (×4); O to 2 Rh (×2); O to 1 Rh"}, "after": {"eV_against_the_top_on_the_structures_mesh": -1.14, "parting_C8–O9_Å": 3.18, "bonded": "C to 1 Rh (×3); O to 2 Rh (×2); C to 2 Rh; O to 3 Rh"}}, "at_the_top": {"bonds_to_the_slab_Å": {"C1–Rh(s)": [2.14], "C4–Rh(s)": [2.5], "O5–Rh(s)": [2.15, 2.17], "C6–Rh(s)": [2.17], "C8–Rh(s)": [2.02], "O9–Rh(s)": [1.92, 1.94], "O10–Rh(s)": [2.18]}, "own_bonds_Å": {"C1–C4": 1.44, "C4–O5": 1.34, "C4–C6": 1.45, "C6–C8": 1.43, "C8–O10": 1.24}, "bader_charge_e": -1.3, "bader_charges_e": {"C1": -0.1, "C4": 0.6, "O5": -1.01, "C6": -0.05, "C8": 0.83, "O9": -0.72, "O10": -1.04}, "work_function_eV": {"clean": 5.37, "with_it": 5.11}, "d_band_centre_of_the_bonded_atoms_when_clean_eV": -1.69, "largest_move_of_a_slab_atom_Å": 0.17, "wavenumbers_cm-1": "296i 138 144 175 258 278 292 351 362 392 428 448 503 551 570 607 700 772 844 906 962 1038 1167 1270 1339 1413 1593 3006 3031 3090", "structure_Å": "C1 0.00 0.00 2.19; H2 -0.96 -0.02 2.72; H3 0.67 -0.83 2.43; C4 0.63 1.29 2.02; O5 1.92 1.33 1.70; C6 -0.14 2.49 2.28; H7 -1.06 2.36 2.87; C8 0.12 3.82 1.83; O9 2.17 4.20 1.43; O10 -0.21 4.96 2.16; Rh(s) -0.37 0.06 0.09; Rh(s) 2.40 0.03 0.05; Rh(s) 2.43 2.77 0.15; Rh(s) -0.40 2.82 0.15; Rh(s) 2.36 5.56 0.09; Rh(s) -0.42 5.58 0.08"}}, "run_times": ["a search for a fragment's poses with the learned potential PET-MAD (90 atoms): 1,053 s on 16 vCPUs (Intel Xeon).", "a search for a step's saddles with the learned potential PET-MAD (90 atoms): 693 s on 16 vCPUs (AMD EPYC).", "rev-vdW-DF2 search for a saddle and its ends in our DFT code, with the learned potential PET-MAD choosing the steps (90 atoms): 986 s on 16 vCPUs (AMD EPYC).", "rev-vdW-DF2 relaxation of a slab in our DFT code (80 atoms): 67 s on 16 vCPUs (Intel Xeon).", "rev-vdW-DF2 single point on a slab in our DFT code, with a search for lower electronic states, 3 runs (80 to 90 atoms): 36 to 615 s each on 16 vCPUs (AMD EPYC, Intel Xeon).", "r²SCAN+rVV10 single point on a slab in our DFT code, with a search for lower electronic states, 2 runs (80 to 90 atoms): 157 to 304 s each on 16 vCPUs (AMD EPYC).", "optB88-vdW single point on a slab in our DFT code, with a search for lower electronic states, 2 runs (80 to 90 atoms): 123 to 129 s each on 16 vCPUs (Intel Xeon).", "RPBE single point on a slab in our DFT code, with a search for lower electronic states, 2 runs (80 to 90 atoms): 77 to 153 s each on 16 vCPUs (Intel Xeon).", "searches for saddles and their ends with a learned potential, and not DFT (90 atoms): 12 s on one shared H100.", "rev-vdW-DF2 force constants of an adsorbate by finite differences in our DFT code, 2 runs (90 atoms): 775 to 1,276 s each on 16 vCPUs (AMD EPYC, Intel Xeon)."]}